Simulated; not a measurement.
{"formula": "BaCeInBr6", "space_group": "P-31c", "property": "orbital make-up of the electronic states", "method": {"name": "r²SCAN+U (U = 1 eV on Ce), with Löwdin's projections of the states", "program": "dft", "known_error": "We haven't tested it with a U on an f shell, and without a U another choice of orbitals often changes a share by 10 to 60% of itself, and typically moves a centre by 0.1 eV, or by 0.3 for an early metal's d and 0.7 for a metal's p."}, "notes": ["The DFT code projects the states on free atoms' orbitals, made orthogonal by Löwdin's method, and our own script averages over energy, so counts and shares are approximate.", "A shell's centre is the mean energy of the middle 80% of its filled states, over all its element's atoms, and its marks are the means around their 10% and 90% points. Its count includes its share of the bonds, so a formally empty shell has one too.", "Energies are from the valence-band top, and states are counted down to −12 eV, or −17 for Ba 5p, Ce 5d, In 5s, In 5p and Br 4p. A shell may have gaps between its marks, so its centre is a mean and needn't be a level. Weight in a distant band can pull a mark far out, and the centre too.", "The U lowers the filled states of the shell that it acts on and raises the empty ones, so these figures depend on its size.", "The shares of the highest filled and the lowest empty state are means over any states that are degenerate with them. Those within 0.3 eV can differ, since a flatter band nearby can outweigh that state.", "The rest of the states lies in shells that aren't named, such as most elements' outer s, or in no orbital, as between the atoms. Most metals' empty p shells aren't projected on, so their neighbours' counts and shares take in part of that weight.", "The empty d shell of Ba is projected on for the shares, and not for the counts.", "The d shells of Ba and Ce are wide enough to take in part of the neighbours' states, so their weight in the filled states can be too high.", "The remaining notes are on the crystal's structure and ground state.", "In our tests on UO₂, CeO₂ and CeF₃, the gap in r²SCAN+U was about 1 to 3 eV too narrow (against the measured gaps in Chen and Kaltsoyannis, J. Phys. Chem. C 126, 11426, 2022; Lukens et al., Chemical Science, 2023; and Itoh et al., Journal of Luminescence, 2009).", "r²SCAN+U can choose the wrong magnetic order, or give one to a crystal that really has none."], "caution": "The crystal's structure or ground state is in some doubt; see the notes after the results.", "values": {"filled_shells": {"Ba 5p": {"electrons_per_atom": 6.0, "centre_eV": -12.45, "lower_mark_eV": -13.1, "upper_mark_eV": -12.4}, "Ce 5d": {"electrons_per_atom": 1.6, "centre_eV": null, "lower_mark_eV": null, "upper_mark_eV": -2.0}, "Ce 4f": {"electrons_per_atom": 1.2, "centre_eV": -0.12, "lower_mark_eV": -1.7, "upper_mark_eV": 0.0}, "In 5s": {"electrons_per_atom": 2.0, "centre_eV": -2.44, "lower_mark_eV": -4.2, "upper_mark_eV": -0.6}, "In 5p": {"electrons_per_atom": 0.7, "centre_eV": null, "lower_mark_eV": null, "upper_mark_eV": -2.1}, "Br 4p": {"electrons_per_atom": 5.5, "centre_eV": -2.29, "lower_mark_eV": -3.1, "upper_mark_eV": -1.6}}, "shares_within_0.3_eV_of_the_valence_band_top_percent": {"Ce 4f": 100}, "shares_within_0.3_eV_of_the_conduction_band_bottom_percent": {"Ce 4f": 96, "Br 4p": 3, "the rest": 1}, "shares_of_the_highest_filled_state_percent": {"Ce 4f": 99}, "shares_of_the_lowest_empty_state_percent": {"Ce 4f": 95, "Br 4p": 2, "In 5p": 1, "Ba 5d": 1, "the rest": 1}, "other_spins_edge_below_the_valence_band_top_eV": 0.26, "other_spins_edge_above_the_conduction_band_bottom_eV": 0.84, "top_and_bottom_have_opposite_spins": false}, "structure": {"cell": {"a": 8.066, "c": 13.267}, "sites": [["Ba", "2c", "1/3", "2/3", 0.25], ["Ce", "2d", "2/3", "1/3", 0.25], ["In", "2b", 0, 0, 0], ["Br", "12i", 0.0285, 0.3704, 0.6263]], "relaxed_in": "r²SCAN+U (U = 1 eV on Ce)", "starting_structure": "a calculated one from the Alexandria database"}, "ground_state": {"method": "r²SCAN+U", "program": "dft", "energy_above_hull_meV_per_atom": 63, "magnetic_order": "ferromagnetic", "kind_of_order_is_decided_in_this_method": false}, "notes_on_the_results": {"notes": ["Part of Ce 5d lies far down, among the s bands, which pull its lower mark down to −13.9 eV, and can pull its centre too, which comes out at −3.81 eV, so neither is given as a value.", "Part of In 5p lies far down, among the s bands, which pull its lower mark down to −14.4 eV, and can pull its centre too, which comes out at −4.39 eV, so neither is given as a value.", "The highest energy at which Ba 5p holds most of the states is −12.41 eV, and the next band begins 8.20 eV above that.", "These states are calculated without spin–orbit coupling, which would split Ba 5p, Br 4p, Ce 4f and In 5p.", "The remaining notes are on the crystal's structure and ground state.", "The magnetic order is undecided, since the lowest states are too close to rank with confidence. The spins lie 8.1 Å or more apart and hardly couple, so they would be paramagnetic at all but the lowest temperatures.", "The electrons with a U may settle in several states, and this is the lowest that a search found in this cell."]}, "run_times": {"this_property": ["r²SCAN+U single point with density of states, 2 runs (18 atoms, 48 k-points, 320-point k-mesh for the density of states, spin-polarised): 87 s to 1.9 min each on 16 vCPUs (Intel Xeon).", "Of these, the runs added for the analysis of the shells (methods run: r²SCAN+U) used 30 vCPU-minutes.", "Of these, the runs added for the analysis of the band edges (methods run: r²SCAN+U) used 23 vCPU-minutes.", "A calculation may also rest on runs that weren't added for it."]}}